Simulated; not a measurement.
{"formula": "Li2O2", "space_group": "P6_3/mmc", "property": "surface energy and band edges", "of": {"face": "(0 0 0 1)", "termination": "half a plane of Li, with O at 1.13 Å beneath it as cut"}, "method": {"name": "r²SCAN on a slab, with HSE06 for the band edges that are marked so", "program": "dft", "known_error": "In our tests on ten faces, ionisation energies were on average 0.4 eV off in HSE06 and 0.8 in r²SCAN, and up to 1.1 and 1.7 too low (MgO), and seven faces' affinities 0.3 and 0.4 eV off on average, and up to 0.9 and 1.2; the surface energy is untested."}, "notes": ["The band edges are the crystal's own, and leave out the face's states in the gap.", "The cut leaves half of one plane on each side, and a face that ends in a whole plane can have very different values.", "The cut breaks 35.8 Li–O (2.12 Å) bonds per nm², for the two new faces together.", "The slab is bare and stoichiometric. A learned potential (PET-OMat) chose its cut and starting positions, from which r²SCAN relaxed it, with its middle held. A reconstruction may have been missed.", "The remaining notes are on the crystal's structure and ground state.", "The gap in r²SCAN is typically 20 to 30% too narrow, by our tests."], "values": {"surface_energy_J_per_m2": 0.97, "ionisation_energy_eV": 3.17, "electron_affinity_eV": 0.34, "ionisation_energy_hse06_eV": 4.07, "electron_affinity_hse06_eV": -0.37, "gap_at_face_eV": 2.37, "empty_surface_states_below_conduction_bottom_eV": 0.46, "tensile_surface_stress_averaged_over_directions_N_per_m": -1.6, "outer_atoms_move_out_from_slab_middle_A": {"Li": -0.48}}, "structure": {"cell": {"a": 3.112, "c": 7.595}, "sites": [["Li", "2a", 0, 0, 0], ["Li", "2c", "1/3", "2/3", 0.25], ["O", "4f", "1/3", "2/3", 0.6494]], "relaxed_in": "r²SCAN", "starting_structure": "a calculated one from the Materials Project", "slab": {"atoms": 48, "thickness_A": 22.8, "surface_cell": {"a": 3.11, "b": 5.39, "gamma": 90.0}}}, "ground_state": {"method": "r²SCAN", "program": "dft", "energy_above_hull_meV_per_atom": 0, "magnetic_order": "none"}, "run_times": {"this_property": ["The learned potential PET-OMat, first guess at the structure, which DFT may not use (8 atoms): 10 s on 4 vCPUs (AMD EPYC).", "The learned potential PET-OMat, screening and relaxations of candidate slabs, 3 runs (at most 128 atoms): from 97 s (1 face) to 11 min (13 faces) on 16 vCPUs (AMD EPYC), summing to 15 min.", "r²SCAN relaxation in a fixed cell, 6 runs (cell with vacuum): from 11 s (48 atoms, 18 k-points, 2 steps) to 69 s (112 atoms, 6 k-points, 4 steps) on 16 vCPUs, summing to 3.2 min.", "r²SCAN single point, 6 runs (cell with vacuum): from 8 s (40 atoms, 21 k-points) to 2.2 min (112 atoms, 12 k-points) on 16 vCPUs, summing to 3.4 min.", "r²SCAN single point, 6 runs: from 5 s (8 atoms, 231 k-points) to 45 s (32 atoms, 28 k-points, cell with vacuum) on 4 vCPUs (AMD EPYC), summing to 1.7 min.", "r²SCAN single point with band energies, 3 runs (cell with vacuum): from 18 s (48 atoms, 28 k-points, bands at 37 k-points) to 3.1 min (112 atoms, 12 k-points, bands at 20 k-points) on 16 vCPUs, summing to 3.8 min.", "r²SCAN single point with band energies, 2 runs (8 atoms, bands at 1 k-point): 1 s (192 k-points) and 1 s (147 k-points) on 4 vCPUs (AMD EPYC).", "HSE06 single point with band energies (8 atoms, 192 k-points, bands at 1 k-point): 6 s on 16 vCPUs (AMD EPYC).", "HSE06 single point, 3 runs (cell with vacuum): from 35 s (32 atoms, 12 k-points) to 4.7 min (80 atoms, 4 k-points) on 16 vCPUs (AMD EPYC), summing to 7.0 min.", "Together these used 8.7 vCPU-hours.", "These runs were for 3 cuts of its faces together."]}}